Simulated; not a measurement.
{"series": "on several surfaces: SiH₃Me binds at X–H and loses H as H₂", "what_changes": "the surface", "about": "These values are gathered from the members' own records, and the series may have further members that aren't given here. A pair of members is compared in the methods that have both. The methods disagree on it if two put it in opposite orders, each by more than any stated margin, and it's otherwise too close to tell if one is within that margin. Signs are counted likewise. A percentage is null where the mean size is within the margin. Agreement between methods doesn't show that they're right.", "quantities": [{"quantity": "the barrier from the lowest earlier minimum on the surface to the saddle, in eV", "methods_and_checks": [{"for": ["Si(100)-(2×1), with one H on each dimer atom"], "about": "Plane-wave PAW DFT on slabs in VASP 6.6.1, with no zero-point terms. A learned potential proposed the structures, r²SCAN+rVV10 converged them, and any other method is a single point on those. This sort of step hasn't been checked against measurements. Where 17 of our saddles' energies from the gas were set against experiments, mostly for small molecules on silicon and metals, r²SCAN+rVV10 was off by 0.38 eV on average (70% of their mean size), and too low in 16. On the same structures the error was 0.30 eV (55%) in rev-vdW-DF2, 0.28 eV (51%) in RPBE. These checks, and any counts of repeated searches, are from calculations in our DFT code, another code. On our DFT code's structures for 81 cases, VASP's barriers and energies differed from that code's by a mean 0.016 eV in r²SCAN+rVV10 (1.4% of their mean size), by 0.009 eV or less in HSE06-D3(BJ) and RPBE (under 1%), and by 0.031 eV in rev-vdW-DF2 (3%). In the 38 quickest of 64 cases that were repeated whole, r²SCAN+rVV10's values differed by a median 0.013 eV (1%). But three of those searches ended with another path or site, and had values up to fourfold, or 1.5 eV, apart. RPBE has no dispersion term, so can put a state that dispersion binds, as it does a large adsorbed molecule, far too high. The methods' agreement is therefore also counted without it. A value “on a cluster” is a hybrid's on the slab, corrected to the named method on a cluster that is cut from it, and so isn't independent of that hybrid's."}, {"for": ["amorphous SiO₂ with 4.1 OH per nm²", "α-cristobalite SiO₂(101) with 4.9 single silanols per nm²", "β-Si₃N₄(0001) with 6.0 NH₂ and 6.0 NH per nm²"], "about": "Plane-wave PAW DFT on slabs in VASP 6.6.1, with no zero-point terms. A learned potential proposed the structures, r²SCAN+rVV10 converged them, and any other method is a single point on those. This sort of step missed our check against measurements. Against 4 measured apparent activation energies, of silanes with silica's OH and of water with Al–CH₃, with zero-point terms added, r²SCAN+rVV10 was off by 0.27 eV on average (31% of their mean size), and too low in 2. On the same structures the error was 0.26 eV (30%) in HSE06-D3(BJ), 0.28 eV (33%) in rev-vdW-DF2, 0.48 eV (56%) in RPBE. Of 5 differences over 0.3 eV between those cases, r²SCAN+rVV10 had the right sign in 3, and was off by 0.45 eV (55%) on average. One reference was measured in supercritical CO₂, and one is our slope through two measured rates. No barrier of a metal precursor, or on a nitride, was checked. As a rough test of energies, one molecule's ligand exchanges in r²SCAN+rVV10 released this share of a whole cycle's measured heat, which includes the film's condensation: 72% for Al₂O₃. These checks, and any counts of repeated searches, are from calculations in our DFT code, another code. On our DFT code's structures for 81 cases, VASP's barriers and energies differed from that code's by a mean 0.016 eV in r²SCAN+rVV10 (1.4% of their mean size), by 0.009 eV or less in HSE06-D3(BJ) and RPBE (under 1%), and by 0.031 eV in rev-vdW-DF2 (3%). In the 38 quickest of 64 cases that were repeated whole, r²SCAN+rVV10's values differed by a median 0.013 eV (1%). But three of those searches ended with another path or site, and had values up to fourfold, or 1.5 eV, apart. RPBE has no dispersion term, so can put a state that dispersion binds, as it does a large adsorbed molecule, far too high. The methods' agreement is therefore also counted without it. A value “on a cluster” is a hybrid's on the slab, corrected to the named method on a cluster that is cut from it, and so isn't independent of that hybrid's."}, {"for": ["hydroxylated monoclinic HfO₂(-111), with 2.3 terminal OH and 2.3 bridging OH per nm²", "hydroxylated α-Al₂O₃(0001), with 15.3 bridging OH per nm²"], "about": "Plane-wave PAW DFT on slabs in VASP 6.6.1, with no zero-point terms. A learned potential proposed the structures, r²SCAN+rVV10 converged them, and any other method is a single point on those. This sort of step missed our check against measurements. Against 4 measured apparent activation energies, of silanes with silica's OH and of water with Al–CH₃, with zero-point terms added, r²SCAN+rVV10 was off by 0.27 eV on average (31% of their mean size), and too low in 2. On the same structures the error was 0.26 eV (30%) in HSE06-D3(BJ), 0.28 eV (33%) in rev-vdW-DF2, 0.48 eV (56%) in RPBE. Of 5 differences over 0.3 eV between those cases, r²SCAN+rVV10 had the right sign in 3, and was off by 0.45 eV (55%) on average. One reference was measured in supercritical CO₂, and one is our slope through two measured rates. No barrier of a metal precursor, or on a nitride, was checked. As a rough test of energies, one molecule's ligand exchanges in r²SCAN+rVV10 released this share of a whole cycle's measured heat, which includes the film's condensation: 72% for Al₂O₃. These checks, and any counts of repeated searches, are from calculations in our DFT code, another code. On our DFT code's structures for 81 cases, VASP's barriers and energies differed from that code's by a mean 0.016 eV in r²SCAN+rVV10 (1.4% of their mean size), by 0.009 eV or less in HSE06-D3(BJ) and RPBE (under 1%), and by 0.031 eV in rev-vdW-DF2 (3%). In the 38 quickest of 64 cases that were repeated whole, r²SCAN+rVV10's values differed by a median 0.013 eV (1%). But three of those searches ended with another path or site, and had values up to fourfold, or 1.5 eV, apart. RPBE has no dispersion term, so can put a state that dispersion binds, as it does a large adsorbed molecule, far too high. The methods' agreement is therefore also counted without it."}], "members": [{"member": "Si(100)-(2×1), with one H on each dimer atom", "note": "Its own record lists a doubt.", "r²SCAN+rVV10": 2.42, "CCSD(T) on a cluster": 2.77, "HSE06-D3(BJ)": 2.39, "rev-vdW-DF2": 2.34, "RPBE": 2.64, "ωB97M-V on a cluster": 2.74}, {"member": "amorphous SiO₂ with 4.1 OH per nm²", "note": "It lies at whichever site of one amorphous patch its own search chose, so a difference from another member can be that of their sites.", "r²SCAN+rVV10": 1.51, "CCSD(T) on a cluster": 1.86, "HSE06-D3(BJ)": 1.65, "rev-vdW-DF2": 1.48, "RPBE": 1.68, "ωB97M-V on a cluster": 1.81}, {"member": "hydroxylated monoclinic HfO₂(-111), with 2.3 terminal OH and 2.3 bridging OH per nm²", "r²SCAN+rVV10": 0.76, "HSE06-D3(BJ)": 0.79, "rev-vdW-DF2": 0.75, "RPBE": 0.79}, {"member": "hydroxylated α-Al₂O₃(0001), with 15.3 bridging OH per nm²", "note": "Its own record lists a doubt.", "r²SCAN+rVV10": 1.3, "HSE06-D3(BJ)": 1.29, "rev-vdW-DF2": 1.25, "RPBE": 1.67}, {"member": "α-cristobalite SiO₂(101) with 4.9 single silanols per nm²", "r²SCAN+rVV10": 1.61, "CCSD(T) on a cluster": 1.81, "HSE06-D3(BJ)": 1.66, "rev-vdW-DF2": 1.59, "RPBE": 1.66, "ωB97M-V on a cluster": 1.75}, {"member": "β-Si₃N₄(0001) with 6.0 NH₂ and 6.0 NH per nm²", "r²SCAN+rVV10": 1.46, "CCSD(T) on a cluster": 1.61, "HSE06-D3(BJ)": 1.43, "rev-vdW-DF2": 1.44, "RPBE": 1.72, "ωB97M-V on a cluster": 1.55}], "agreement": {"margin": 0.03, "all methods but CCSD(T) on a cluster and RPBE and ωB97M-V on a cluster": {"on_each_member's_sign": {"agree": 6, "disagree": 0}, "on_each_pair's_order": {"agree": 14, "disagree": 0, "too_close_to_tell": 1}}, "all methods": {"on_each_member's_sign": {"agree": 6, "disagree": 0}, "on_each_pair's_order": {"agree": 10, "disagree": 3, "too_close_to_tell": 2}}, "HSE06-D3(BJ) against r²SCAN+rVV10": {"on_each_member's_sign": {"agree": 6, "disagree": 0}, "on_each_pair's_order": {"agree": 14, "disagree": 0, "too_close_to_tell": 1}, "mean_difference": 0.025, "mean_absolute_difference_as_percent_of_the_mean_size": 3.2, "mean_absolute_difference_in_changes_between_members_as_percent_of_their_mean_size": 12.2}, "rev-vdW-DF2 against r²SCAN+rVV10": {"on_each_member's_sign": {"agree": 6, "disagree": 0}, "on_each_pair's_order": {"agree": 15, "disagree": 0}, "mean_difference": -0.035, "mean_absolute_difference_as_percent_of_the_mean_size": 2.3, "mean_absolute_difference_in_changes_between_members_as_percent_of_their_mean_size": 4.8}, "RPBE against r²SCAN+rVV10": {"on_each_member's_sign": {"agree": 6, "disagree": 0}, "on_each_pair's_order": {"agree": 10, "disagree": 2, "too_close_to_tell": 3}, "mean_difference": 0.183, "mean_absolute_difference_as_percent_of_the_mean_size": 12.1, "mean_absolute_difference_in_changes_between_members_as_percent_of_their_mean_size": 25.6}, "CCSD(T) on a cluster against r²SCAN+rVV10": {"on_each_member's_sign": {"agree": 4, "disagree": 0}, "on_each_pair's_order": {"agree": 5, "disagree": 1}, "mean_difference": 0.263, "mean_absolute_difference_as_percent_of_the_mean_size": 15.0, "mean_absolute_difference_in_changes_between_members_as_percent_of_their_mean_size": 25.2}, "ωB97M-V on a cluster against r²SCAN+rVV10": {"on_each_member's_sign": {"agree": 4, "disagree": 0}, "on_each_pair's_order": {"agree": 5, "disagree": 1}, "mean_difference": 0.213, "mean_absolute_difference_as_percent_of_the_mean_size": 12.1, "mean_absolute_difference_in_changes_between_members_as_percent_of_their_mean_size": 28.5}}}, {"quantity": "the largest rise on the whole way from the reactants to the products, any desorption included, in eV", "methods_and_checks": [{"for": ["Si(100)-(2×1), with one H on each dimer atom"], "about": "Plane-wave PAW DFT on slabs in VASP 6.6.1, with no zero-point terms. A learned potential proposed the structures, r²SCAN+rVV10 converged them, and any other method is a single point on those. This sort of step hasn't been checked against measurements. Where 17 of our saddles' energies from the gas were set against experiments, mostly for small molecules on silicon and metals, r²SCAN+rVV10 was off by 0.38 eV on average (70% of their mean size), and too low in 16. On the same structures the error was 0.30 eV (55%) in rev-vdW-DF2, 0.28 eV (51%) in RPBE. These checks, and any counts of repeated searches, are from calculations in our DFT code, another code. On our DFT code's structures for 81 cases, VASP's barriers and energies differed from that code's by a mean 0.016 eV in r²SCAN+rVV10 (1.4% of their mean size), by 0.009 eV or less in HSE06-D3(BJ) and RPBE (under 1%), and by 0.031 eV in rev-vdW-DF2 (3%). In the 38 quickest of 64 cases that were repeated whole, r²SCAN+rVV10's values differed by a median 0.013 eV (1%). But three of those searches ended with another path or site, and had values up to fourfold, or 1.5 eV, apart. RPBE has no dispersion term, so can put a state that dispersion binds, as it does a large adsorbed molecule, far too high. The methods' agreement is therefore also counted without it. A value “on a cluster” is a hybrid's on the slab, corrected to the named method on a cluster that is cut from it, and so isn't independent of that hybrid's."}, {"for": ["amorphous SiO₂ with 4.1 OH per nm²", "α-cristobalite SiO₂(101) with 4.9 single silanols per nm²", "β-Si₃N₄(0001) with 6.0 NH₂ and 6.0 NH per nm²"], "about": "Plane-wave PAW DFT on slabs in VASP 6.6.1, with no zero-point terms. A learned potential proposed the structures, r²SCAN+rVV10 converged them, and any other method is a single point on those. This sort of step missed our check against measurements. Against 4 measured apparent activation energies, of silanes with silica's OH and of water with Al–CH₃, with zero-point terms added, r²SCAN+rVV10 was off by 0.27 eV on average (31% of their mean size), and too low in 2. On the same structures the error was 0.26 eV (30%) in HSE06-D3(BJ), 0.28 eV (33%) in rev-vdW-DF2, 0.48 eV (56%) in RPBE. Of 5 differences over 0.3 eV between those cases, r²SCAN+rVV10 had the right sign in 3, and was off by 0.45 eV (55%) on average. One reference was measured in supercritical CO₂, and one is our slope through two measured rates. No barrier of a metal precursor, or on a nitride, was checked. As a rough test of energies, one molecule's ligand exchanges in r²SCAN+rVV10 released this share of a whole cycle's measured heat, which includes the film's condensation: 72% for Al₂O₃. These checks, and any counts of repeated searches, are from calculations in our DFT code, another code. On our DFT code's structures for 81 cases, VASP's barriers and energies differed from that code's by a mean 0.016 eV in r²SCAN+rVV10 (1.4% of their mean size), by 0.009 eV or less in HSE06-D3(BJ) and RPBE (under 1%), and by 0.031 eV in rev-vdW-DF2 (3%). In the 38 quickest of 64 cases that were repeated whole, r²SCAN+rVV10's values differed by a median 0.013 eV (1%). But three of those searches ended with another path or site, and had values up to fourfold, or 1.5 eV, apart. RPBE has no dispersion term, so can put a state that dispersion binds, as it does a large adsorbed molecule, far too high. The methods' agreement is therefore also counted without it. A value “on a cluster” is a hybrid's on the slab, corrected to the named method on a cluster that is cut from it, and so isn't independent of that hybrid's."}, {"for": ["hydroxylated monoclinic HfO₂(-111), with 2.3 terminal OH and 2.3 bridging OH per nm²", "hydroxylated α-Al₂O₃(0001), with 15.3 bridging OH per nm²"], "about": "Plane-wave PAW DFT on slabs in VASP 6.6.1, with no zero-point terms. A learned potential proposed the structures, r²SCAN+rVV10 converged them, and any other method is a single point on those. This sort of step missed our check against measurements. Against 4 measured apparent activation energies, of silanes with silica's OH and of water with Al–CH₃, with zero-point terms added, r²SCAN+rVV10 was off by 0.27 eV on average (31% of their mean size), and too low in 2. On the same structures the error was 0.26 eV (30%) in HSE06-D3(BJ), 0.28 eV (33%) in rev-vdW-DF2, 0.48 eV (56%) in RPBE. Of 5 differences over 0.3 eV between those cases, r²SCAN+rVV10 had the right sign in 3, and was off by 0.45 eV (55%) on average. One reference was measured in supercritical CO₂, and one is our slope through two measured rates. No barrier of a metal precursor, or on a nitride, was checked. As a rough test of energies, one molecule's ligand exchanges in r²SCAN+rVV10 released this share of a whole cycle's measured heat, which includes the film's condensation: 72% for Al₂O₃. These checks, and any counts of repeated searches, are from calculations in our DFT code, another code. On our DFT code's structures for 81 cases, VASP's barriers and energies differed from that code's by a mean 0.016 eV in r²SCAN+rVV10 (1.4% of their mean size), by 0.009 eV or less in HSE06-D3(BJ) and RPBE (under 1%), and by 0.031 eV in rev-vdW-DF2 (3%). In the 38 quickest of 64 cases that were repeated whole, r²SCAN+rVV10's values differed by a median 0.013 eV (1%). But three of those searches ended with another path or site, and had values up to fourfold, or 1.5 eV, apart. RPBE has no dispersion term, so can put a state that dispersion binds, as it does a large adsorbed molecule, far too high. The methods' agreement is therefore also counted without it."}], "members": [{"member": "Si(100)-(2×1), with one H on each dimer atom", "note": "Its own record lists a doubt.", "r²SCAN+rVV10": 2.42, "CCSD(T) on a cluster": 2.77, "HSE06-D3(BJ)": 2.39, "rev-vdW-DF2": 2.34, "RPBE": 2.81, "ωB97M-V on a cluster": 2.74}, {"member": "amorphous SiO₂ with 4.1 OH per nm²", "note": "It lies at whichever site of one amorphous patch its own search chose, so a difference from another member can be that of their sites.", "r²SCAN+rVV10": 1.51, "CCSD(T) on a cluster": 1.86, "HSE06-D3(BJ)": 1.65, "rev-vdW-DF2": 1.48, "RPBE": 1.81, "ωB97M-V on a cluster": 1.81}, {"member": "hydroxylated monoclinic HfO₂(-111), with 2.3 terminal OH and 2.3 bridging OH per nm²", "r²SCAN+rVV10": 0.76, "HSE06-D3(BJ)": 0.79, "rev-vdW-DF2": 0.75, "RPBE": 1.0}, {"member": "hydroxylated α-Al₂O₃(0001), with 15.3 bridging OH per nm²", "note": "Its own record lists a doubt.", "r²SCAN+rVV10": 1.3, "HSE06-D3(BJ)": 1.29, "rev-vdW-DF2": 1.25, "RPBE": 1.84}, {"member": "α-cristobalite SiO₂(101) with 4.9 single silanols per nm²", "r²SCAN+rVV10": 1.61, "CCSD(T) on a cluster": 1.81, "HSE06-D3(BJ)": 1.66, "rev-vdW-DF2": 1.59, "RPBE": 1.78, "ωB97M-V on a cluster": 1.75}, {"member": "β-Si₃N₄(0001) with 6.0 NH₂ and 6.0 NH per nm²", "r²SCAN+rVV10": 1.46, "CCSD(T) on a cluster": 1.61, "HSE06-D3(BJ)": 1.43, "rev-vdW-DF2": 1.44, "RPBE": 1.85, "ωB97M-V on a cluster": 1.55}], "agreement": {"margin": 0.03, "all methods but CCSD(T) on a cluster and RPBE and ωB97M-V on a cluster": {"on_each_member's_sign": {"agree": 6, "disagree": 0}, "on_each_pair's_order": {"agree": 14, "disagree": 0, "too_close_to_tell": 1}}, "all methods": {"on_each_member's_sign": {"agree": 6, "disagree": 0}, "on_each_pair's_order": {"agree": 9, "disagree": 4, "too_close_to_tell": 2}}, "HSE06-D3(BJ) against r²SCAN+rVV10": {"on_each_member's_sign": {"agree": 6, "disagree": 0}, "on_each_pair's_order": {"agree": 14, "disagree": 0, "too_close_to_tell": 1}, "mean_difference": 0.025, "mean_absolute_difference_as_percent_of_the_mean_size": 3.2, "mean_absolute_difference_in_changes_between_members_as_percent_of_their_mean_size": 12.2}, "rev-vdW-DF2 against r²SCAN+rVV10": {"on_each_member's_sign": {"agree": 6, "disagree": 0}, "on_each_pair's_order": {"agree": 15, "disagree": 0}, "mean_difference": -0.035, "mean_absolute_difference_as_percent_of_the_mean_size": 2.3, "mean_absolute_difference_in_changes_between_members_as_percent_of_their_mean_size": 4.8}, "RPBE against r²SCAN+rVV10": {"on_each_member's_sign": {"agree": 6, "disagree": 0}, "on_each_pair's_order": {"agree": 9, "disagree": 3, "too_close_to_tell": 3}, "mean_difference": 0.338, "mean_absolute_difference_as_percent_of_the_mean_size": 22.4, "mean_absolute_difference_in_changes_between_members_as_percent_of_their_mean_size": 25.8}, "CCSD(T) on a cluster against r²SCAN+rVV10": {"on_each_member's_sign": {"agree": 4, "disagree": 0}, "on_each_pair's_order": {"agree": 5, "disagree": 1}, "mean_difference": 0.263, "mean_absolute_difference_as_percent_of_the_mean_size": 15.0, "mean_absolute_difference_in_changes_between_members_as_percent_of_their_mean_size": 25.2}, "ωB97M-V on a cluster against r²SCAN+rVV10": {"on_each_member's_sign": {"agree": 4, "disagree": 0}, "on_each_pair's_order": {"agree": 5, "disagree": 1}, "mean_difference": 0.213, "mean_absolute_difference_as_percent_of_the_mean_size": 12.1, "mean_absolute_difference_in_changes_between_members_as_percent_of_their_mean_size": 28.5}}}, {"quantity": "the saddle's energy from the gas, in eV", "methods_and_checks": [{"for": ["Si(100)-(2×1), with one H on each dimer atom"], "about": "Plane-wave PAW DFT on slabs in VASP 6.6.1, with no zero-point terms. A learned potential proposed the structures, r²SCAN+rVV10 converged them, and any other method is a single point on those. This sort of step hasn't been checked against measurements. Where 17 of our saddles' energies from the gas were set against experiments, mostly for small molecules on silicon and metals, r²SCAN+rVV10 was off by 0.38 eV on average (70% of their mean size), and too low in 16. On the same structures the error was 0.30 eV (55%) in rev-vdW-DF2, 0.28 eV (51%) in RPBE. These checks, and any counts of repeated searches, are from calculations in our DFT code, another code. On our DFT code's structures for 81 cases, VASP's barriers and energies differed from that code's by a mean 0.016 eV in r²SCAN+rVV10 (1.4% of their mean size), by 0.009 eV or less in HSE06-D3(BJ) and RPBE (under 1%), and by 0.031 eV in rev-vdW-DF2 (3%). In the 38 quickest of 64 cases that were repeated whole, r²SCAN+rVV10's values differed by a median 0.013 eV (1%). But three of those searches ended with another path or site, and had values up to fourfold, or 1.5 eV, apart. RPBE has no dispersion term, so can put a state that dispersion binds, as it does a large adsorbed molecule, far too high. The methods' agreement is therefore also counted without it. A value “on a cluster” is a hybrid's on the slab, corrected to the named method on a cluster that is cut from it, and so isn't independent of that hybrid's."}, {"for": ["amorphous SiO₂ with 4.1 OH per nm²", "α-cristobalite SiO₂(101) with 4.9 single silanols per nm²", "β-Si₃N₄(0001) with 6.0 NH₂ and 6.0 NH per nm²"], "about": "Plane-wave PAW DFT on slabs in VASP 6.6.1, with no zero-point terms. A learned potential proposed the structures, r²SCAN+rVV10 converged them, and any other method is a single point on those. This sort of step missed our check against measurements. Against 4 measured apparent activation energies, of silanes with silica's OH and of water with Al–CH₃, with zero-point terms added, r²SCAN+rVV10 was off by 0.27 eV on average (31% of their mean size), and too low in 2. On the same structures the error was 0.26 eV (30%) in HSE06-D3(BJ), 0.28 eV (33%) in rev-vdW-DF2, 0.48 eV (56%) in RPBE. Of 5 differences over 0.3 eV between those cases, r²SCAN+rVV10 had the right sign in 3, and was off by 0.45 eV (55%) on average. One reference was measured in supercritical CO₂, and one is our slope through two measured rates. No barrier of a metal precursor, or on a nitride, was checked. As a rough test of energies, one molecule's ligand exchanges in r²SCAN+rVV10 released this share of a whole cycle's measured heat, which includes the film's condensation: 72% for Al₂O₃. These checks, and any counts of repeated searches, are from calculations in our DFT code, another code. On our DFT code's structures for 81 cases, VASP's barriers and energies differed from that code's by a mean 0.016 eV in r²SCAN+rVV10 (1.4% of their mean size), by 0.009 eV or less in HSE06-D3(BJ) and RPBE (under 1%), and by 0.031 eV in rev-vdW-DF2 (3%). In the 38 quickest of 64 cases that were repeated whole, r²SCAN+rVV10's values differed by a median 0.013 eV (1%). But three of those searches ended with another path or site, and had values up to fourfold, or 1.5 eV, apart. RPBE has no dispersion term, so can put a state that dispersion binds, as it does a large adsorbed molecule, far too high. The methods' agreement is therefore also counted without it. A value “on a cluster” is a hybrid's on the slab, corrected to the named method on a cluster that is cut from it, and so isn't independent of that hybrid's."}, {"for": ["hydroxylated monoclinic HfO₂(-111), with 2.3 terminal OH and 2.3 bridging OH per nm²", "hydroxylated α-Al₂O₃(0001), with 15.3 bridging OH per nm²"], "about": "Plane-wave PAW DFT on slabs in VASP 6.6.1, with no zero-point terms. A learned potential proposed the structures, r²SCAN+rVV10 converged them, and any other method is a single point on those. This sort of step missed our check against measurements. Against 4 measured apparent activation energies, of silanes with silica's OH and of water with Al–CH₃, with zero-point terms added, r²SCAN+rVV10 was off by 0.27 eV on average (31% of their mean size), and too low in 2. On the same structures the error was 0.26 eV (30%) in HSE06-D3(BJ), 0.28 eV (33%) in rev-vdW-DF2, 0.48 eV (56%) in RPBE. Of 5 differences over 0.3 eV between those cases, r²SCAN+rVV10 had the right sign in 3, and was off by 0.45 eV (55%) on average. One reference was measured in supercritical CO₂, and one is our slope through two measured rates. No barrier of a metal precursor, or on a nitride, was checked. As a rough test of energies, one molecule's ligand exchanges in r²SCAN+rVV10 released this share of a whole cycle's measured heat, which includes the film's condensation: 72% for Al₂O₃. These checks, and any counts of repeated searches, are from calculations in our DFT code, another code. On our DFT code's structures for 81 cases, VASP's barriers and energies differed from that code's by a mean 0.016 eV in r²SCAN+rVV10 (1.4% of their mean size), by 0.009 eV or less in HSE06-D3(BJ) and RPBE (under 1%), and by 0.031 eV in rev-vdW-DF2 (3%). In the 38 quickest of 64 cases that were repeated whole, r²SCAN+rVV10's values differed by a median 0.013 eV (1%). But three of those searches ended with another path or site, and had values up to fourfold, or 1.5 eV, apart. RPBE has no dispersion term, so can put a state that dispersion binds, as it does a large adsorbed molecule, far too high. The methods' agreement is therefore also counted without it."}], "members": [{"member": "Si(100)-(2×1), with one H on each dimer atom", "note": "Its own record lists a doubt.", "r²SCAN+rVV10": 2.2, "CCSD(T) on a cluster": 2.46, "HSE06-D3(BJ)": 2.06, "rev-vdW-DF2": 2.08, "RPBE": 2.81, "ωB97M-V on a cluster": 2.42}, {"member": "amorphous SiO₂ with 4.1 OH per nm²", "note": "It lies at whichever site of one amorphous patch its own search chose, so a difference from another member can be that of their sites.", "r²SCAN+rVV10": 1.02, "CCSD(T) on a cluster": 1.3, "HSE06-D3(BJ)": 1.06, "rev-vdW-DF2": 0.98, "RPBE": 1.81, "ωB97M-V on a cluster": 1.24}, {"member": "hydroxylated monoclinic HfO₂(-111), with 2.3 terminal OH and 2.3 bridging OH per nm²", "r²SCAN+rVV10": 0.12, "HSE06-D3(BJ)": 0.09, "rev-vdW-DF2": 0.23, "RPBE": 1.0}, {"member": "hydroxylated α-Al₂O₃(0001), with 15.3 bridging OH per nm²", "note": "Its own record lists a doubt.", "r²SCAN+rVV10": 0.92, "HSE06-D3(BJ)": 0.84, "rev-vdW-DF2": 0.9, "RPBE": 1.84}, {"member": "α-cristobalite SiO₂(101) with 4.9 single silanols per nm²", "r²SCAN+rVV10": 1.29, "CCSD(T) on a cluster": 1.46, "HSE06-D3(BJ)": 1.29, "rev-vdW-DF2": 1.29, "RPBE": 1.78, "ωB97M-V on a cluster": 1.39}, {"member": "β-Si₃N₄(0001) with 6.0 NH₂ and 6.0 NH per nm²", "r²SCAN+rVV10": 1.16, "CCSD(T) on a cluster": 1.28, "HSE06-D3(BJ)": 1.07, "rev-vdW-DF2": 1.16, "RPBE": 1.85, "ωB97M-V on a cluster": 1.22}], "agreement": {"margin": 0.03, "all methods but CCSD(T) on a cluster and RPBE and ωB97M-V on a cluster": {"on_each_member's_sign": {"agree": 6, "disagree": 0}, "on_each_pair's_order": {"agree": 14, "disagree": 0, "too_close_to_tell": 1}}, "all methods": {"on_each_member's_sign": {"agree": 6, "disagree": 0}, "on_each_pair's_order": {"agree": 9, "disagree": 2, "too_close_to_tell": 4}}, "HSE06-D3(BJ) against r²SCAN+rVV10": {"on_each_member's_sign": {"agree": 6, "disagree": 0}, "on_each_pair's_order": {"agree": 14, "disagree": 0, "too_close_to_tell": 1}, "mean_difference": -0.05, "mean_absolute_difference_as_percent_of_the_mean_size": 5.7, "mean_absolute_difference_in_changes_between_members_as_percent_of_their_mean_size": 10.5}, "rev-vdW-DF2 against r²SCAN+rVV10": {"on_each_member's_sign": {"agree": 6, "disagree": 0}, "on_each_pair's_order": {"agree": 15, "disagree": 0}, "mean_difference": -0.0117, "mean_absolute_difference_as_percent_of_the_mean_size": 4.3, "mean_absolute_difference_in_changes_between_members_as_percent_of_their_mean_size": 11.1}, "RPBE against r²SCAN+rVV10": {"on_each_member's_sign": {"agree": 6, "disagree": 0}, "on_each_pair's_order": {"agree": 10, "disagree": 2, "too_close_to_tell": 3}, "mean_difference": 0.73, "mean_absolute_difference_as_percent_of_the_mean_size": 65.3, "mean_absolute_difference_in_changes_between_members_as_percent_of_their_mean_size": 26.3}, "CCSD(T) on a cluster against r²SCAN+rVV10": {"on_each_member's_sign": {"agree": 4, "disagree": 0}, "on_each_pair's_order": {"agree": 5, "disagree": 0, "too_close_to_tell": 1}, "mean_difference": 0.207, "mean_absolute_difference_as_percent_of_the_mean_size": 14.6, "mean_absolute_difference_in_changes_between_members_as_percent_of_their_mean_size": 15.5}, "ωB97M-V on a cluster against r²SCAN+rVV10": {"on_each_member's_sign": {"agree": 4, "disagree": 0}, "on_each_pair's_order": {"agree": 5, "disagree": 0, "too_close_to_tell": 1}, "mean_difference": 0.15, "mean_absolute_difference_as_percent_of_the_mean_size": 10.6, "mean_absolute_difference_in_changes_between_members_as_percent_of_their_mean_size": 16.3}}}, {"quantity": "the adsorption energy, in eV", "methods_and_checks": [{"for": ["Si(100)-(2×1), with one H on each dimer atom"], "about": "Plane-wave PAW DFT on slabs in VASP 6.6.1, with no zero-point terms. A learned potential proposed the structures, r²SCAN+rVV10 converged them, and any other method is a single point on those. This sort of step hasn't been checked against measurements. Where 17 of our saddles' energies from the gas were set against experiments, mostly for small molecules on silicon and metals, r²SCAN+rVV10 was off by 0.38 eV on average (70% of their mean size), and too low in 16. On the same structures the error was 0.30 eV (55%) in rev-vdW-DF2, 0.28 eV (51%) in RPBE. These checks, and any counts of repeated searches, are from calculations in our DFT code, another code. On our DFT code's structures for 81 cases, VASP's barriers and energies differed from that code's by a mean 0.016 eV in r²SCAN+rVV10 (1.4% of their mean size), by 0.009 eV or less in HSE06-D3(BJ) and RPBE (under 1%), and by 0.031 eV in rev-vdW-DF2 (3%). In the 38 quickest of 64 cases that were repeated whole, r²SCAN+rVV10's values differed by a median 0.013 eV (1%). But three of those searches ended with another path or site, and had values up to fourfold, or 1.5 eV, apart. RPBE has no dispersion term, so can put a state that dispersion binds, as it does a large adsorbed molecule, far too high. The methods' agreement is therefore also counted without it. A value “on a cluster” is a hybrid's on the slab, corrected to the named method on a cluster that is cut from it, and so isn't independent of that hybrid's."}, {"for": ["amorphous SiO₂ with 4.1 OH per nm²", "α-cristobalite SiO₂(101) with 4.9 single silanols per nm²", "β-Si₃N₄(0001) with 6.0 NH₂ and 6.0 NH per nm²"], "about": "Plane-wave PAW DFT on slabs in VASP 6.6.1, with no zero-point terms. A learned potential proposed the structures, r²SCAN+rVV10 converged them, and any other method is a single point on those. This sort of step missed our check against measurements. Against 4 measured apparent activation energies, of silanes with silica's OH and of water with Al–CH₃, with zero-point terms added, r²SCAN+rVV10 was off by 0.27 eV on average (31% of their mean size), and too low in 2. On the same structures the error was 0.26 eV (30%) in HSE06-D3(BJ), 0.28 eV (33%) in rev-vdW-DF2, 0.48 eV (56%) in RPBE. Of 5 differences over 0.3 eV between those cases, r²SCAN+rVV10 had the right sign in 3, and was off by 0.45 eV (55%) on average. One reference was measured in supercritical CO₂, and one is our slope through two measured rates. No barrier of a metal precursor, or on a nitride, was checked. As a rough test of energies, one molecule's ligand exchanges in r²SCAN+rVV10 released this share of a whole cycle's measured heat, which includes the film's condensation: 72% for Al₂O₃. These checks, and any counts of repeated searches, are from calculations in our DFT code, another code. On our DFT code's structures for 81 cases, VASP's barriers and energies differed from that code's by a mean 0.016 eV in r²SCAN+rVV10 (1.4% of their mean size), by 0.009 eV or less in HSE06-D3(BJ) and RPBE (under 1%), and by 0.031 eV in rev-vdW-DF2 (3%). In the 38 quickest of 64 cases that were repeated whole, r²SCAN+rVV10's values differed by a median 0.013 eV (1%). But three of those searches ended with another path or site, and had values up to fourfold, or 1.5 eV, apart. RPBE has no dispersion term, so can put a state that dispersion binds, as it does a large adsorbed molecule, far too high. The methods' agreement is therefore also counted without it. A value “on a cluster” is a hybrid's on the slab, corrected to the named method on a cluster that is cut from it, and so isn't independent of that hybrid's."}, {"for": ["hydroxylated monoclinic HfO₂(-111), with 2.3 terminal OH and 2.3 bridging OH per nm²", "hydroxylated α-Al₂O₃(0001), with 15.3 bridging OH per nm²"], "about": "Plane-wave PAW DFT on slabs in VASP 6.6.1, with no zero-point terms. A learned potential proposed the structures, r²SCAN+rVV10 converged them, and any other method is a single point on those. This sort of step missed our check against measurements. Against 4 measured apparent activation energies, of silanes with silica's OH and of water with Al–CH₃, with zero-point terms added, r²SCAN+rVV10 was off by 0.27 eV on average (31% of their mean size), and too low in 2. On the same structures the error was 0.26 eV (30%) in HSE06-D3(BJ), 0.28 eV (33%) in rev-vdW-DF2, 0.48 eV (56%) in RPBE. Of 5 differences over 0.3 eV between those cases, r²SCAN+rVV10 had the right sign in 3, and was off by 0.45 eV (55%) on average. One reference was measured in supercritical CO₂, and one is our slope through two measured rates. No barrier of a metal precursor, or on a nitride, was checked. As a rough test of energies, one molecule's ligand exchanges in r²SCAN+rVV10 released this share of a whole cycle's measured heat, which includes the film's condensation: 72% for Al₂O₃. These checks, and any counts of repeated searches, are from calculations in our DFT code, another code. On our DFT code's structures for 81 cases, VASP's barriers and energies differed from that code's by a mean 0.016 eV in r²SCAN+rVV10 (1.4% of their mean size), by 0.009 eV or less in HSE06-D3(BJ) and RPBE (under 1%), and by 0.031 eV in rev-vdW-DF2 (3%). In the 38 quickest of 64 cases that were repeated whole, r²SCAN+rVV10's values differed by a median 0.013 eV (1%). But three of those searches ended with another path or site, and had values up to fourfold, or 1.5 eV, apart. RPBE has no dispersion term, so can put a state that dispersion binds, as it does a large adsorbed molecule, far too high. The methods' agreement is therefore also counted without it."}], "members": [{"member": "Si(100)-(2×1), with one H on each dimer atom", "note": "Its own record lists a doubt.", "r²SCAN+rVV10": -0.22, "CCSD(T) on a cluster": -0.31, "HSE06-D3(BJ)": -0.33, "rev-vdW-DF2": -0.26, "RPBE": 0.17, "ωB97M-V on a cluster": -0.31}, {"member": "amorphous SiO₂ with 4.1 OH per nm²", "note": "It lies at whichever site of one amorphous patch its own search chose, so a difference from another member can be that of their sites.", "r²SCAN+rVV10": -0.49, "CCSD(T) on a cluster": -0.56, "HSE06-D3(BJ)": -0.59, "rev-vdW-DF2": -0.51, "RPBE": 0.12, "ωB97M-V on a cluster": -0.57}, {"member": "hydroxylated monoclinic HfO₂(-111), with 2.3 terminal OH and 2.3 bridging OH per nm²", "r²SCAN+rVV10": -0.64, "HSE06-D3(BJ)": -0.7, "rev-vdW-DF2": -0.53, "RPBE": 0.22}, {"member": "hydroxylated α-Al₂O₃(0001), with 15.3 bridging OH per nm²", "note": "Its own record lists a doubt.", "r²SCAN+rVV10": -0.38, "HSE06-D3(BJ)": -0.45, "rev-vdW-DF2": -0.35, "RPBE": 0.16}, {"member": "α-cristobalite SiO₂(101) with 4.9 single silanols per nm²", "r²SCAN+rVV10": -0.32, "CCSD(T) on a cluster": -0.35, "HSE06-D3(BJ)": -0.37, "rev-vdW-DF2": -0.3, "RPBE": 0.11, "ωB97M-V on a cluster": -0.36}, {"member": "β-Si₃N₄(0001) with 6.0 NH₂ and 6.0 NH per nm²", "r²SCAN+rVV10": -0.3, "CCSD(T) on a cluster": -0.33, "HSE06-D3(BJ)": -0.35, "rev-vdW-DF2": -0.29, "RPBE": 0.13, "ωB97M-V on a cluster": -0.33}], "agreement": {"margin": 0.03, "all methods but CCSD(T) on a cluster and RPBE and ωB97M-V on a cluster": {"on_each_member's_sign": {"agree": 6, "disagree": 0}, "on_each_pair's_order": {"agree": 12, "disagree": 0, "too_close_to_tell": 3}}, "all methods": {"on_each_member's_sign": {"agree": 0, "disagree": 6}, "on_each_pair's_order": {"agree": 3, "disagree": 6, "too_close_to_tell": 6}}, "HSE06-D3(BJ) against r²SCAN+rVV10": {"on_each_member's_sign": {"agree": 6, "disagree": 0}, "on_each_pair's_order": {"agree": 13, "disagree": 0, "too_close_to_tell": 2}, "mean_difference": -0.0733, "mean_absolute_difference_as_percent_of_the_mean_size": 18.7, "mean_absolute_difference_in_changes_between_members_as_percent_of_their_mean_size": 16.8}, "rev-vdW-DF2 against r²SCAN+rVV10": {"on_each_member's_sign": {"agree": 6, "disagree": 0}, "on_each_pair's_order": {"agree": 12, "disagree": 0, "too_close_to_tell": 3}, "mean_difference": 0.0183, "mean_absolute_difference_as_percent_of_the_mean_size": 9.8, "mean_absolute_difference_in_changes_between_members_as_percent_of_their_mean_size": 33.3}, "RPBE against r²SCAN+rVV10": {"on_each_member's_sign": {"agree": 0, "disagree": 6}, "on_each_pair's_order": {"agree": 4, "disagree": 6, "too_close_to_tell": 5}, "mean_difference": 0.543, "mean_absolute_difference_as_percent_of_the_mean_size": 138.7, "mean_absolute_difference_in_changes_between_members_as_percent_of_their_mean_size": 109.9}, "CCSD(T) on a cluster against r²SCAN+rVV10": {"on_each_member's_sign": {"agree": 4, "disagree": 0}, "on_each_pair's_order": {"agree": 4, "disagree": 0, "too_close_to_tell": 2}, "mean_difference": -0.055, "mean_absolute_difference_as_percent_of_the_mean_size": 16.5, "mean_absolute_difference_in_changes_between_members_as_percent_of_their_mean_size": 26.5}, "ωB97M-V on a cluster against r²SCAN+rVV10": {"on_each_member's_sign": {"agree": 4, "disagree": 0}, "on_each_pair's_order": {"agree": 4, "disagree": 0, "too_close_to_tell": 2}, "mean_difference": -0.06, "mean_absolute_difference_as_percent_of_the_mean_size": 18.0, "mean_absolute_difference_in_changes_between_members_as_percent_of_their_mean_size": 26.5}}}, {"quantity": "the reaction energy, in eV", "methods_and_checks": [{"for": ["Si(100)-(2×1), with one H on each dimer atom"], "about": "Plane-wave PAW DFT on slabs in VASP 6.6.1, with no zero-point terms. A learned potential proposed the structures, r²SCAN+rVV10 converged them, and any other method is a single point on those. This sort of step hasn't been checked against measurements. Where 17 of our saddles' energies from the gas were set against experiments, mostly for small molecules on silicon and metals, r²SCAN+rVV10 was off by 0.38 eV on average (70% of their mean size), and too low in 16. On the same structures the error was 0.30 eV (55%) in rev-vdW-DF2, 0.28 eV (51%) in RPBE. These checks, and any counts of repeated searches, are from calculations in our DFT code, another code. On our DFT code's structures for 81 cases, VASP's barriers and energies differed from that code's by a mean 0.016 eV in r²SCAN+rVV10 (1.4% of their mean size), by 0.009 eV or less in HSE06-D3(BJ) and RPBE (under 1%), and by 0.031 eV in rev-vdW-DF2 (3%). In the 38 quickest of 64 cases that were repeated whole, r²SCAN+rVV10's values differed by a median 0.013 eV (1%). But three of those searches ended with another path or site, and had values up to fourfold, or 1.5 eV, apart. RPBE has no dispersion term, so can put a state that dispersion binds, as it does a large adsorbed molecule, far too high. The methods' agreement is therefore also counted without it. A value “on a cluster” is a hybrid's on the slab, corrected to the named method on a cluster that is cut from it, and so isn't independent of that hybrid's."}, {"for": ["amorphous SiO₂ with 4.1 OH per nm²", "α-cristobalite SiO₂(101) with 4.9 single silanols per nm²", "β-Si₃N₄(0001) with 6.0 NH₂ and 6.0 NH per nm²"], "about": "Plane-wave PAW DFT on slabs in VASP 6.6.1, with no zero-point terms. A learned potential proposed the structures, r²SCAN+rVV10 converged them, and any other method is a single point on those. This sort of step missed our check against measurements. Against 4 measured apparent activation energies, of silanes with silica's OH and of water with Al–CH₃, with zero-point terms added, r²SCAN+rVV10 was off by 0.27 eV on average (31% of their mean size), and too low in 2. On the same structures the error was 0.26 eV (30%) in HSE06-D3(BJ), 0.28 eV (33%) in rev-vdW-DF2, 0.48 eV (56%) in RPBE. Of 5 differences over 0.3 eV between those cases, r²SCAN+rVV10 had the right sign in 3, and was off by 0.45 eV (55%) on average. One reference was measured in supercritical CO₂, and one is our slope through two measured rates. No barrier of a metal precursor, or on a nitride, was checked. As a rough test of energies, one molecule's ligand exchanges in r²SCAN+rVV10 released this share of a whole cycle's measured heat, which includes the film's condensation: 72% for Al₂O₃. These checks, and any counts of repeated searches, are from calculations in our DFT code, another code. On our DFT code's structures for 81 cases, VASP's barriers and energies differed from that code's by a mean 0.016 eV in r²SCAN+rVV10 (1.4% of their mean size), by 0.009 eV or less in HSE06-D3(BJ) and RPBE (under 1%), and by 0.031 eV in rev-vdW-DF2 (3%). In the 38 quickest of 64 cases that were repeated whole, r²SCAN+rVV10's values differed by a median 0.013 eV (1%). But three of those searches ended with another path or site, and had values up to fourfold, or 1.5 eV, apart. RPBE has no dispersion term, so can put a state that dispersion binds, as it does a large adsorbed molecule, far too high. The methods' agreement is therefore also counted without it. A value “on a cluster” is a hybrid's on the slab, corrected to the named method on a cluster that is cut from it, and so isn't independent of that hybrid's."}, {"for": ["hydroxylated monoclinic HfO₂(-111), with 2.3 terminal OH and 2.3 bridging OH per nm²", "hydroxylated α-Al₂O₃(0001), with 15.3 bridging OH per nm²"], "about": "Plane-wave PAW DFT on slabs in VASP 6.6.1, with no zero-point terms. A learned potential proposed the structures, r²SCAN+rVV10 converged them, and any other method is a single point on those. This sort of step missed our check against measurements. Against 4 measured apparent activation energies, of silanes with silica's OH and of water with Al–CH₃, with zero-point terms added, r²SCAN+rVV10 was off by 0.27 eV on average (31% of their mean size), and too low in 2. On the same structures the error was 0.26 eV (30%) in HSE06-D3(BJ), 0.28 eV (33%) in rev-vdW-DF2, 0.48 eV (56%) in RPBE. Of 5 differences over 0.3 eV between those cases, r²SCAN+rVV10 had the right sign in 3, and was off by 0.45 eV (55%) on average. One reference was measured in supercritical CO₂, and one is our slope through two measured rates. No barrier of a metal precursor, or on a nitride, was checked. As a rough test of energies, one molecule's ligand exchanges in r²SCAN+rVV10 released this share of a whole cycle's measured heat, which includes the film's condensation: 72% for Al₂O₃. These checks, and any counts of repeated searches, are from calculations in our DFT code, another code. On our DFT code's structures for 81 cases, VASP's barriers and energies differed from that code's by a mean 0.016 eV in r²SCAN+rVV10 (1.4% of their mean size), by 0.009 eV or less in HSE06-D3(BJ) and RPBE (under 1%), and by 0.031 eV in rev-vdW-DF2 (3%). In the 38 quickest of 64 cases that were repeated whole, r²SCAN+rVV10's values differed by a median 0.013 eV (1%). But three of those searches ended with another path or site, and had values up to fourfold, or 1.5 eV, apart. RPBE has no dispersion term, so can put a state that dispersion binds, as it does a large adsorbed molecule, far too high. The methods' agreement is therefore also counted without it."}], "members": [{"member": "Si(100)-(2×1), with one H on each dimer atom", "note": "Its own record lists a doubt.", "r²SCAN+rVV10": -0.19, "CCSD(T) on a cluster": -0.2, "HSE06-D3(BJ)": -0.31, "rev-vdW-DF2": -0.28, "RPBE": 0.11, "ωB97M-V on a cluster": -0.15}, {"member": "amorphous SiO₂ with 4.1 OH per nm²", "note": "It lies at whichever site of one amorphous patch its own search chose, so a difference from another member can be that of their sites.", "r²SCAN+rVV10": -1.19, "HSE06-D3(BJ)": -1.17, "rev-vdW-DF2": -1.17, "RPBE": -0.69}, {"member": "hydroxylated monoclinic HfO₂(-111), with 2.3 terminal OH and 2.3 bridging OH per nm²", "note": "In RPBE another of its products lies lower.", "r²SCAN+rVV10": -1.39, "HSE06-D3(BJ)": -1.49, "rev-vdW-DF2": -1.14, "RPBE": -0.3}, {"member": "hydroxylated α-Al₂O₃(0001), with 15.3 bridging OH per nm²", "note": "Its own record lists a doubt.", "r²SCAN+rVV10": -1.08, "HSE06-D3(BJ)": -1.07, "rev-vdW-DF2": -1.02, "RPBE": -0.28}, {"member": "α-cristobalite SiO₂(101) with 4.9 single silanols per nm²", "r²SCAN+rVV10": -1.09, "HSE06-D3(BJ)": -1.07, "rev-vdW-DF2": -1.06, "RPBE": -0.67}, {"member": "β-Si₃N₄(0001) with 6.0 NH₂ and 6.0 NH per nm²", "r²SCAN+rVV10": -0.68, "CCSD(T) on a cluster": -0.78, "HSE06-D3(BJ)": -0.71, "rev-vdW-DF2": -0.67, "RPBE": -0.19, "ωB97M-V on a cluster": -0.75}], "agreement": {"margin": 0.03, "all methods but CCSD(T) on a cluster and RPBE and ωB97M-V on a cluster": {"on_each_member's_sign": {"agree": 6, "disagree": 0}, "on_each_pair's_order": {"agree": 13, "disagree": 0, "too_close_to_tell": 2}}, "all methods": {"on_each_member's_sign": {"agree": 5, "disagree": 1}, "on_each_pair's_order": {"agree": 10, "disagree": 2, "too_close_to_tell": 3}}, "HSE06-D3(BJ) against r²SCAN+rVV10": {"on_each_member's_sign": {"agree": 6, "disagree": 0}, "on_each_pair's_order": {"agree": 14, "disagree": 0, "too_close_to_tell": 1}, "mean_difference": -0.0333, "mean_absolute_difference_as_percent_of_the_mean_size": 5.3, "mean_absolute_difference_in_changes_between_members_as_percent_of_their_mean_size": 14.6}, "rev-vdW-DF2 against r²SCAN+rVV10": {"on_each_member's_sign": {"agree": 6, "disagree": 0}, "on_each_pair's_order": {"agree": 13, "disagree": 0, "too_close_to_tell": 2}, "mean_difference": 0.0467, "mean_absolute_difference_as_percent_of_the_mean_size": 8.2, "mean_absolute_difference_in_changes_between_members_as_percent_of_their_mean_size": 24.7}, "RPBE against r²SCAN+rVV10": {"on_each_member's_sign": {"agree": 5, "disagree": 1}, "on_each_pair's_order": {"agree": 10, "disagree": 2, "too_close_to_tell": 3}, "mean_difference": 0.6, "mean_absolute_difference_as_percent_of_the_mean_size": 64.1, "mean_absolute_difference_in_changes_between_members_as_percent_of_their_mean_size": 67.6}, "CCSD(T) on a cluster against r²SCAN+rVV10": {"on_each_member's_sign": {"agree": 2, "disagree": 0}, "on_each_pair's_order": {"agree": 1, "disagree": 0}, "mean_difference": -0.055, "mean_absolute_difference_as_percent_of_the_mean_size": 12.6, "mean_absolute_difference_in_changes_between_members_as_percent_of_their_mean_size": 18.4}, "ωB97M-V on a cluster against r²SCAN+rVV10": {"on_each_member's_sign": {"agree": 2, "disagree": 0}, "on_each_pair's_order": {"agree": 1, "disagree": 0}, "mean_difference": -0.015, "mean_absolute_difference_as_percent_of_the_mean_size": 12.6, "mean_absolute_difference_in_changes_between_members_as_percent_of_their_mean_size": 22.4}}}]}